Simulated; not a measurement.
{"formula": "Mg5Al2", "space_group": "Ibam", "property": "plasma frequency and Fermi velocity", "method": {"name": "r²SCAN", "program": "The DFT code and BoltzTraP2 26.3.1", "known_error": "In our tests on 28 metals, its plasma frequencies missed the measured ones by 13% in the median and were mostly too high, most of all in the magnets Fe and FeSn, at 1.7 and 2.6 times the measured."}, "notes": ["BoltzTraP2 interpolated the bands from 2226 irreducible k-points. The sums over the Fermi surface are at 300 K, without spin–orbit coupling. The plasma frequency is Drude's, unscreened. All electrons are taken to have one mean free path λ, which isn't calculated. Correlations that make electrons heavier are left out."], "values": {"plasma_frequency_eV": 5.41, "rms_fermi_velocity_1e5_m_per_s": 8.19, "resistivity_times_mean_free_path_1e-16_ohm_m2": 14.7, "lowest_plasma_frequency_eV": 5.12, "highest_plasma_frequency_eV": 5.75, "resistivity_times_mean_free_path_along_best_axis_1e-16_ohm_m2": 13.5, "resistivity_times_mean_free_path_along_worst_axis_1e-16_ohm_m2": 16.0}, "structure": {"cell": {"a": 7.118, "b": 13.743, "c": 6.068}, "sites": [["Mg", "4a", 0, 0, 0.25], ["Mg", "8g", 0, 0.2328, 0.25], ["Mg", "8j", 0.1607, 0.4134, 0], ["Al", "8j", 0.2339, 0.6222, 0]], "relaxed_in": "r²SCAN", "starting_structure": "a calculated one, made by putting other elements into a structure from the Materials Project or the Crystallography Open Database and relaxing it with the learned potential PET-OMat"}, "ground_state": {"method": "r²SCAN", "program": "dft", "energy_above_hull_meV_per_atom": 33, "magnetic_order": "none"}, "notes_on_the_results": {"notes": ["The plasma frequency is 5.75 eV along b, 5.35 along a and 5.12 along c, with a root mean square of 5.41. On their own k-mesh, these sums have 0.35 states per eV and atom at the Fermi level.", "The resistivity times λ is 13.5 × 10⁻¹⁶ Ω m² along b, 14.8 along a and 16.0 along c, with a harmonic mean of 14.7."]}, "run_times": {"this_property": ["r²SCAN single point with band energies, 10 runs (14 atoms, 147 k-points): from 7 s (bands at 54 k-points) to 40 s (bands at 1,113 k-points) on 16 vCPUs (AMD EPYC), summing to 3.6 min.", "BoltzTraP2, band interpolation and Boltzmann transport, 5 runs (14 atoms, 10 bands): from 9 s (308 irreducible k-points) to 39 s (2,226 irreducible k-points) on 4 vCPUs (AMD EPYC), summing to 86 s.", "Together these used 63 vCPU-minutes."]}}